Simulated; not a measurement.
{"property": "formation energy and charge levels of a defect in a 2D semiconductor or insulator", "host": "monolayer HfS₂ (1T)", "formula": "HfS2", "defect": "Mn on a site of S", "symbol": "Mn_S", "series": ["Atoms on a site of S, in monolayer HfS₂, with what is put in changing", "Monolayers with Mn on the site of an anion, with the host changing"], "method": "Plane-wave PAW DFT in our DFT code, on a free-standing monolayer that repeats only in its plane, with no symmetry and no vibrations. r²SCAN+rVV10 made 97 rough relaxations in a cell of 36 sites at one k-point, from different sites, remade bonds, random moves and net spins, and from the lowest neutral shapes among 120 relaxations in a learned potential. The search had no starts from the learned potential PET-MAD. In 3,051 other cases its starts gave a neutral form over 0.1 eV (4% of a typical gap) below the other first starts' in 1.0%, and such a form of another defect in 2.4%. That test covered only neutral states. r²SCAN+rVV10 relaxed the lowest few at each charge in the main cell of 108 sites at Γ, and HSE06, which has no dispersion here, relaxed the lowest few of those, and each charge's shape at the next. r²SCAN+rVV10 also tried HSE06's lowest. rev-vdW-DF2 relaxed only r²SCAN+rVV10's lowest, or failing that HSE06's. Each of these three functionals has its own lattice, which is held. Forces were brought under 0.025 eV/Å. The charges from −2 to +2 were tried. The screened hybrid is a single point on HSE06's structure. It is r²SCAN with a share of exact exchange that follows the sheet's calculated screening, from 10% at short range to 100% at long range. Spin–orbit coupling is only in the values that name it, which are single points with any moment along the normal. Each listed charge's lowest state in the main cell was tested by our DFT code's search for lower electronic states. A charged cell is corrected to a lone defect by our own form of the dielectric-slab correction (after Komsa and others, Phys. Rev. X 4, 031044), with r²SCAN+rVV10's static polarisabilities and the far atoms' potentials.", "lab_check_and_known_error": "This kind missed its lab check for levels, sites and ionisation energies, and passed it for the type of doping. The levels were measured by tunnelling in Mo and W dichalcogenides on substrates, while these sheets are free, and are themselves uncertain by 0.1 to 0.35 eV. With spin–orbit shifts added, HSE06's one-electron levels missed 21 measured depths by 0.30 eV on average (14% of the gap, against a mark of 10%), mostly by being shallower, and ordered 87% of clearly different pairs rightly. Its charge transition levels missed 12 by 0.29 eV (15%), the screened hybrid's by 0.27 (14%), and both ordered only 55% rightly. HSE06 had the measured type of doping in 24 of 26 cases, and the site, shape or spin in 10 of 14, some of them measured on thicker crystals, and two hosts' ionisation energies missed by 3% on average. Before doubtful measurements were set aside those were 25 of 29, 10 of 15 and, for three hosts, 6%. No formation energy was checked against a measurement. In r²SCAN+rVV10, and mostly in Mo and W dichalcogenides, a cell about twice as large moved formation energies and levels by 0.02 eV on average (under 1% of the mean energy or gap), though a shallow carrier's can move by 0.2. In that functional VASP repeated 49 formation energies to 0.02 eV on average (0.7% of their mean size), and 99 levels to under 0.01 eV (0.3% of the gap). In 59 cases from across this kind, a search with three times the starts found an HSE06 state that was over 0.1 eV lower (4% of a typical gap) at 10 of 195 charges, by up to 0.85 eV, though at none in a Mo or W dichalcogenide.", "definitions": "A defect counts as named while its guests stay near their sites and no other atom leaves its own by most of a bond. Other defects of the same atoms, such as swaps, weren't searched in full. Charge transition levels are thermodynamic, between the lowest shapes and spins found at each charge, and include the weakly screened energy of charging a sheet in vacuum. Of the band gaps, only the screened hybrid's and G₀W₀'s have that energy too, so a level just beyond another method's edge (a negative depth) can be inside a free sheet's gap. The screened hybrid's depths can be a few tenths of an eV too large, as its gap is mostly wider than G₀W₀'s and lacks spin–orbit coupling. A substrate or a dielectric would narrow the gap, and make donors and acceptors shallower. A carrier spreads over the cell if its mean weight on the outer half of the atoms is over 60% of that on all. A charge that is only such a carrier isn't counted, and a method that doesn't hold a charge has no value for its levels. A defect that is positive at mid-gap acts as a donor, and one that is negative as an acceptor, while a neutral one may still be a deep trap. There two charges are given where a level lies within 0.1 eV, and a neutral defect's spread carrier counts as given up. The screening length is 2π times the in-plane polarisability. One-electron levels are Kohn–Sham eigenvalues above that method's valence band, aligned by the far atoms with no charge correction. They're among the ten bands on either side of the last filled one, less those that spread over the cell. Without spin or spin–orbit coupling each holds two electrons. HSE06's solid reservoirs have r²SCAN+rVV10's cells, which are scaled to its own minimum unless they hold layers, chains or molecules. In a limit that is rich in one of the host's elements, the monolayer sets the other's, and no further compound is considered. A method in which the monolayer is unstable against its elements has no such limits. Heights count from the bent sheet, and nearest atoms are in Å from the defect's middle, with z along the normal. Moments are Hirshfeld's. A small v is a vacancy.", "notes": ["The functionals differ over magnetic metals, and HSE06 suits them least, so formation energies from metallic Mn are less sure, though the levels don't rest on that. In HSE06, r²SCAN+rVV10 and rev-vdW-DF2 that metal has 4.0, 2.8 and 0.5 μB, and a cohesion of 2.3, 3.3 and 4.0 eV an atom.", "Mn_S(0) has another spin within 0.05 eV in HSE06, so its spin is undecided.", "Mn_S(0) has opposed moments in HSE06, which favours them, so it may be a broken-symmetry stand-in for the true spin state. Its largest moment is 4.5 μB there, and 4.3 in r²SCAN+rVV10.", "Mn_S(-1) has opposed moments in HSE06, which favours them, so it may be a broken-symmetry stand-in for the true spin state.", "At the charge -2, r²SCAN+rVV10 didn't hold a further electron at the defect.", "The charge +3 wasn't tried, and may be stable too."], "host_values": {"lattice_constants_Å": {"HSE06": [3.649], "r²SCAN+rVV10": [3.633], "rev-vdW-DF2": [3.629]}, "bonds_in_HSE06_Å": {"Hf–S": [2.55]}, "band_gap_eV": {"HSE06": 2.18, "screened hybrid": 3.05, "r²SCAN+rVV10": 1.63, "rev-vdW-DF2": 1.22, "r²SCAN+rVV10 with spin–orbit coupling": 1.56, "G₀W₀ from r²SCAN, on HSE06's structure": 3.04}, "valence_band_from_the_vacuum_eV": {"HSE06": -7.06, "screened hybrid": -7.5, "r²SCAN+rVV10": -6.71, "rev-vdW-DF2": -6.52, "r²SCAN+rVV10 with spin–orbit coupling": -6.64}, "static_screening_length_in_r²SCAN+rVV10_Å": 101.8, "carriers_trapped_by_the_perfect_sheet": {"about": "In the same cells and methods, the sheet with no defect was searched for a pair of holes or of electrons that traps itself, from joined atoms and broken bonds, and in HSE06 for a single carrier, from a few distortions. A positive depth means that they are lower trapped than in the band, and a negative one that the state is metastable. No barrier to trapping was calculated, and none of this was checked against a measurement.", "states": [{"carriers": "two holes", "structure_in_HSE06": "Of the host's atoms, these have drawn together: S–S from 3.65 to 2.09 Å. Of the host's atoms, these have drawn apart: Hf–S from 2.55 to 3.66 Å (×2). The sheet bends by 0.2 Å across the cell.", "transition": "(+2/0)", "above_the_valence_band_eV": {"HSE06": -0.27, "screened hybrid": 0.06, "r²SCAN+rVV10": -0.7}}]}, "formation_energy_eV_per_formula_unit": {"HSE06": -5.32, "r²SCAN+rVV10": -5.21, "rev-vdW-DF2": -4.72}}, "formation_energy_when_neutral_eV": {"caution": "Some of these results are doubtful; see the notes after them.", "from α-Mn and α-S": {"HSE06": 4.38, "r²SCAN+rVV10": 4.64, "rev-vdW-DF2": 4.84}, "on the two limits": "They are lower bounds, since a guest's own compounds with the host's elements may form first, which can raise them by several eV.", "Hf-rich, with Mn from α-Mn": {"HSE06": 1.72, "r²SCAN+rVV10": 2.04, "rev-vdW-DF2": 2.48}, "S-rich, with Mn from α-Mn": {"HSE06": 4.38, "r²SCAN+rVV10": 4.64, "rev-vdW-DF2": 4.84}, "notes_on_the_results": {"caution": ["The defect overlaps its images, so this value depends on the cell's size. In r²SCAN+rVV10 it moves by +0.21 eV from Γ to the zone's boundary. In r²SCAN+rVV10 a carrier spreads over the cell, unlike in HSE06."]}}, "charge_with_the_Fermi_level_at_mid_gap": {"HSE06": "+2", "screened hybrid": "+2", "r²SCAN+rVV10": "+2 or +1", "rev-vdW-DF2": "+1"}, "charges_stable_within_the_gap": {"HSE06": [2, 1, 0], "screened hybrid": [2, 1, 0, -1]}, "charge_transition_levels": [{"transition": "(+2/+1)", "from_the_vacuum_eV": {"HSE06": -5.65, "screened hybrid": -5.75, "r²SCAN+rVV10": -5.88, "rev-vdW-DF2": -6.12, "r²SCAN+rVV10 with spin–orbit coupling": -5.87}, "above_the_valence_band_eV": {"HSE06": 1.41, "screened hybrid": 1.74, "r²SCAN+rVV10": 0.83, "rev-vdW-DF2": 0.4, "r²SCAN+rVV10 with spin–orbit coupling": 0.77}, "below_the_conduction_band_eV": {"HSE06": 0.78, "screened hybrid": 1.31, "r²SCAN+rVV10": 0.79, "rev-vdW-DF2": 0.83, "r²SCAN+rVV10 with spin–orbit coupling": 0.8}}, {"transition": "(+1/0)", "caution": "Some of these results are doubtful; see the notes after them.", "from_the_vacuum_eV": {"HSE06": -5.17, "screened hybrid": -5.15, "r²SCAN+rVV10": -5.33, "rev-vdW-DF2": -5.56, "r²SCAN+rVV10 with spin–orbit coupling": -5.32}, "above_the_valence_band_eV": {"HSE06": 1.89, "screened hybrid": 2.34, "r²SCAN+rVV10": 1.38, "rev-vdW-DF2": 0.96, "r²SCAN+rVV10 with spin–orbit coupling": 1.32}, "below_the_conduction_band_eV": {"HSE06": 0.29, "screened hybrid": 0.71, "r²SCAN+rVV10": 0.25, "rev-vdW-DF2": 0.27, "r²SCAN+rVV10 with spin–orbit coupling": 0.24}, "notes_on_the_results": {"caution": ["The defect overlaps its images, so this value depends on the cell's size. In r²SCAN+rVV10 it moves by +0.13 eV from Γ to the zone's boundary. In r²SCAN+rVV10 and r²SCAN+rVV10 with spin–orbit coupling a carrier spreads over the cell, unlike in HSE06."]}}, {"transition": "(0/-1)", "caution": "Some of these results are doubtful; see the notes after them.", "from_the_vacuum_eV": {"HSE06": -4.77, "screened hybrid": -4.78}, "above_the_valence_band_eV": {"HSE06": 2.29, "screened hybrid": 2.71}, "below_the_conduction_band_eV": {"HSE06": -0.11, "screened hybrid": 0.34}, "notes_on_the_results": {"caution": ["The defect overlaps its images, so this value depends on the cell's size."]}}], "agreement_of_the_methods": "HSE06, r²SCAN+rVV10 and rev-vdW-DF2 agree on the sign of the formation energy from the elements, and span 0.46 eV, or 10% of the largest. HSE06, screened hybrid, r²SCAN+rVV10 and rev-vdW-DF2 disagree on its charge at mid-gap, though a level lies close to there. From the vacuum, the 4 functionals' (+2/+1) levels span 0.47 eV, or 22% of HSE06's gap. From the vacuum, the 4 functionals' (+1/0) levels span 0.41 eV, or 19% of HSE06's gap. From the vacuum, the 2 functionals' (0/-1) levels span 0.01 eV, or 0% of HSE06's gap.", "states": [{"charge": 2, "method": "HSE06", "net_spin_μB": 5, "structure": "One Mn lies 0.67 Å outwards and 1.34 Å sideways from a site of S, with 2 S at 2.51 Å and 3 Hf at 3.09 (×2) and 3.65 Å. From it, that site's other neighbours are 1 Hf at 4.20 Å. The sheet bends by 0.3 Å across the cell.", "largest_moments_μB": ["Mn 4.80", "S 0.06", "S 0.06"], "Bader_charges_e": ["Mn +0.56"], "one_electron_levels_in_the_gap_eV": {"HSE06": ["0.62: up, filled, 37% on S, 35% on Mn, 28% on Hf", "0.63: down, filled, 34% on Hf, 34% on S, 31% on Mn"], "r²SCAN+rVV10 with spin–orbit coupling": ["0.43 (×2): filled", "1.45: empty"]}, "charge_correction_eV": 2.06, "nearest_atoms": ["Mn 0.58 -0.33 1.81", "S 1.18 -2.68 1.15", "S 2.91 0.32 1.15", "Hf -2.55 1.47 -0.34", "Hf 1.32 1.46 -0.59", "Hf -0.60 -1.87 -0.59", "S 1.21 3.31 1.14", "S -2.26 -2.71 1.14", "S -2.34 3.38 1.26", "S -4.10 0.34 1.26", "Hf 3.12 -1.80 -0.35", "S 1.29 -0.74 -1.84", "S -0.65 2.45 -1.71", "S -2.45 -0.67 -1.71"], "next_states_found": [{"higher_by_eV": {"HSE06": 0.15}, "net_spin_μB": 5, "structure": "One Mn lies 0.70 Å outwards and 1.15 Å sideways from a site of S, with 2 S at 2.59 Å and 3 Hf at 2.88 and 3.72 (×2) Å. The sheet bends by 0.4 Å across the cell."}]}, {"charge": 1, "method": "HSE06", "net_spin_μB": 4, "structure": "One Mn lies 0.49 Å outwards and 1.30 Å sideways from a site of S, with 2 S at 2.50 Å and 3 Hf at 2.95 (×2) and 3.56 Å. From it, that site's other neighbours are 1 Hf at 4.03 Å. The sheet bends by 0.3 Å across the cell.", "largest_moments_μB": ["Mn 4.51", "Hf -0.17", "Hf -0.17"], "Bader_charges_e": ["Mn +0.46"], "one_electron_levels_in_the_gap_eV": {"HSE06": ["0.74: up, filled, 34% on Mn, 34% on S, 31% on Hf", "0.68: down, filled, 38% on Hf, 35% on S, 27% on Mn", "1.73: down, filled, 46% on Hf, 27% on S, 26% on Mn"], "r²SCAN+rVV10 with spin–orbit coupling": ["0.52: filled", "0.55: filled", "1.26: filled"]}, "charge_correction_eV": 0.55, "nearest_atoms": ["Mn -0.56 -0.32 1.64", "S -1.20 -2.69 1.16", "S -2.93 0.31 1.16", "Hf 2.50 1.44 -0.30", "Hf 0.59 -1.87 -0.60", "Hf -1.32 1.45 -0.60", "S -1.24 3.33 1.13", "S 2.27 -2.74 1.13", "S 4.08 0.31 1.27", "S 2.31 3.38 1.27", "Hf -3.13 -1.81 -0.33", "S -1.31 -0.76 -1.85", "S 2.45 -0.67 -1.71", "S 0.64 2.46 -1.71"], "next_states_found": [{"higher_by_eV": {"HSE06": 0.08}, "net_spin_μB": 4, "structure": "One Mn lies 0.46 Å outwards and 1.01 Å sideways from a site of S, with 2 S at 2.63 Å and 3 Hf at 2.75 and 3.40 (×2) Å. The sheet bends by 0.4 Å across the cell."}, {"higher_by_eV": {"HSE06": 0.17}, "net_spin_μB": 6, "structure": "One Mn lies 0.66 Å outwards and 1.35 Å sideways from a site of S, with 2 S at 2.50 Å and 3 Hf at 3.08 (×2) and 3.62 Å. From it, that site's other neighbours are 1 Hf at 4.20 Å. The sheet bends by 0.3 Å across the cell."}]}, {"charge": 0, "method": "HSE06", "net_spin_μB": 3, "structure": "One Mn lies 0.52 Å outwards and 1.37 Å sideways from a site of S, with 2 S at 2.47 Å and 3 Hf at 2.94 (×2) and 3.49 Å. From it, that site's other neighbours are 1 Hf at 4.10 Å. The sheet bends by 0.3 Å across the cell.", "largest_moments_μB": ["Mn 4.47", "Hf -0.21", "Hf -0.20", "Hf -0.12", "Hf -0.12", "Hf -0.12"], "Bader_charges_e": ["Mn +0.43"], "one_electron_levels_in_the_gap_eV": {"HSE06": ["0.74: up, filled, 35% on Mn, 33% on S, 32% on Hf", "0.63: down, filled, 39% on Hf, 34% on S, 27% on Mn", "1.73: down, filled, 48% on Hf, 28% on S, 24% on Mn", "1.94: down, filled, 55% on Hf, 41% on S"], "r²SCAN+rVV10 with spin–orbit coupling": ["0.48: filled", "0.55: filled", "1.25: filled"]}, "nearest_atoms": ["Mn -0.59 -0.34 1.69", "S -1.17 -2.69 1.21", "S -2.92 0.33 1.21", "Hf 2.53 1.46 -0.26", "Hf 0.59 -1.83 -0.54", "Hf -1.29 1.43 -0.54", "Hf -3.08 -1.78 -0.29", "S -1.21 3.35 1.17", "S 2.29 -2.72 1.17", "S 4.12 0.33 1.31", "S 2.35 3.41 1.31", "S -1.30 -0.75 -1.85", "S 2.46 -0.65 -1.66", "S 0.67 2.46 -1.66"], "next_states_found": [{"higher_by_eV": {"HSE06": 0.05}, "net_spin_μB": 5, "structure": "One Mn lies 0.47 Å outwards and 1.30 Å sideways from a site of S, with 2 S at 2.50 Å and 3 Hf at 2.93 (×2) and 3.54 Å. From it, that site's other neighbours are 1 Hf at 4.01 Å. The sheet bends by 0.3 Å across the cell."}, {"higher_by_eV": {"HSE06": 0.13}, "net_spin_μB": 5, "structure": "One Mn lies 0.45 Å outwards and 1.02 Å sideways from a site of S, with 2 S at 2.63 Å and 3 Hf at 2.74 and 3.39 (×2) Å. The sheet bends by 0.4 Å across the cell."}]}, {"charge": -1, "method": "HSE06", "net_spin_μB": 2, "structure": "One Mn lies 0.53 Å beyond the sheet's outer plane of atoms, bridging two atoms, with 2 S at 2.46 Å and 3 Hf at 2.88 (×2) and 3.43 Å. A site of S is empty, and around it Hf–Hf is 3.66 and 3.73 (×2) Å, against 3.65 Å in the perfect sheet. The sheet bends by 0.2 Å across the cell.", "largest_moments_μB": ["Mn 4.41", "Hf -0.34", "Hf -0.33", "Hf -0.18", "Hf -0.18", "Hf -0.18", "Hf -0.09"], "Bader_charges_e": ["Mn +0.37"], "one_electron_levels_in_the_gap_eV": {"HSE06": ["0.73: up, filled, 36% on Mn, 33% on Hf, 31% on S", "0.51: down, filled, 39% on Hf, 35% on S, 26% on Mn", "1.69: down, filled, 49% on Hf, 28% on S, 22% on Mn", "1.81: down, filled, 53% on Hf, 38% on S, 9% on Mn", "1.90: down, filled, 56% on Hf, 41% on S"]}, "charge_correction_eV": 0.37, "nearest_atoms": ["Mn -0.60 -0.35 1.75", "S -1.16 -2.71 1.28", "S -2.92 0.35 1.28", "Hf 2.46 1.42 -0.20", "Hf -1.25 1.39 -0.45", "Hf 0.58 -1.78 -0.45", "Hf -3.04 -1.75 -0.23", "S -1.20 3.37 1.22", "S 2.32 -2.72 1.22", "S 4.14 0.34 1.33", "S 2.36 3.42 1.34", "S -1.30 -0.75 -1.82", "S 2.50 -0.67 -1.64", "S 0.67 2.50 -1.64"]}], "lowest_neutral_shapes_of_the_search": [{"method": "r²SCAN+rVV10, roughly, in the small cell", "above_the_lowest_eV": 0.0, "net_spin_μB": 3, "structure": "One Mn lies 0.49 Å beyond the sheet's outer plane of atoms, bridging two atoms, with 2 S at 2.41 Å and 3 Hf at 2.84, 2.88 and 3.32 Å. A site of S is empty, and around it Hf–Hf is 3.69 and 3.82 (×2) Å, against 3.63 Å in the perfect sheet."}, {"method": "r²SCAN+rVV10, roughly, in the small cell", "above_the_lowest_eV": 0.03, "net_spin_μB": 3, "structure": "One Mn lies 0.44 Å outwards and 1.33 Å sideways from a site of S, with 2 S at 2.47 and 2.50 Å and 3 Hf at 2.77, 2.86 and 3.48 Å. From it, that site's other neighbours are 1 Hf at 3.92 Å."}, {"method": "r²SCAN+rVV10, roughly, in the small cell", "above_the_lowest_eV": 0.15, "net_spin_μB": 5, "structure": "One Mn lies 0.44 Å outwards and 1.05 Å sideways from a site of S, with 2 S at 2.58 Å and 3 Hf at 2.71 and 3.34 (×2) Å. The sheet bends by 0.2 Å across the cell."}], "run_times": ["r²SCAN+rVV10 single point in our DFT code (36 atoms): 14 s on 4 vCPUs (AMD EPYC).", "r²SCAN+rVV10 rough relaxations of the search, up to eight in turn, in our DFT code, 20 runs (36 atoms): 96 to 2,626 s each on 4 vCPUs (AMD EPYC 9755).", "relaxations with a learned potential, and not DFT (36 atoms): 5 s on one shared H100.", "r²SCAN+rVV10 single point in our DFT code, 5 runs (108 atoms): 43 to 282 s each on 16 vCPUs (AMD EPYC, AMD EPYC 9755).", "r²SCAN+rVV10 relaxation in our DFT code, 19 runs (108 atoms): 292 to 807 s each on 16 vCPUs (AMD EPYC 9755, Intel Xeon 6975P-C).", "HSE06 single point in our DFT code (108 atoms): 17 s on one H200.", "HSE06 relaxation in our DFT code, 15 runs (108 atoms): 18 to 33 s each on one H100.", "HSE06 search for a lower electronic state in our DFT code, 5 runs (108 atoms): 49 to 60 s each on one H100.", "r²SCAN+rVV10 search for a lower electronic state in our DFT code, 3 runs (108 atoms): 560 to 701 s each on 16 vCPUs (AMD EPYC 9755).", "screened hybrid single point in our DFT code (108 atoms): 38 s on one H200.", "screened hybrid single point with a search for a lower electronic state in our DFT code, 4 runs (108 atoms): 105 to 147 s each on one H100.", "rev-vdW-DF2 single point in our DFT code (108 atoms): 30 s on 16 vCPUs (AMD EPYC).", "rev-vdW-DF2 relaxation with a search for a lower electronic state in our DFT code, 4 runs (108 atoms): 383 to 550 s each on 16 vCPUs (AMD EPYC 9755).", "r²SCAN+rVV10 spin–orbit single point in our DFT code (108 atoms): 22 s on one H100.", "r²SCAN+rVV10 spin–orbit single point with a search for a lower electronic state in our DFT code, 3 runs (108 atoms): 42 to 53 s each on one H100."]}